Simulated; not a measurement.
{"formula": "InAlO2", "space_group": "R-3m", "property": "orbital make-up of the electronic states", "method": {"name": "r²SCAN, with Löwdin's projections of the states", "program": "our DFT code", "known_error": "In our tests on 61 crystals, our DFT code and VASP agreed within 0.05 eV on a centre and 1 point on a share nine times in ten, but another choice of orbitals often changes a share by 10 to 60% of itself, and typically moves a centre by 0.1 eV, or by 0.3 for an early metal's d and 0.7 for a metal's p."}, "notes": ["Our DFT code projects the states on free atoms' orbitals, made orthogonal by Löwdin's method, and our own script averages over energy, so counts and shares are approximate.", "A shell's centre is the mean energy of the middle 80% of its filled states, over all its element's atoms, and its marks are the means around their 10% and 90% points. Its count includes its share of the bonds, so a formally empty shell has one too.", "What a shell has below the lowest energy that is counted, as in the 2s bands of N, O and F, is left out, so its count can be short.", "Energies are from the Fermi level, and states are counted down to −12 eV, or −17 for In 5s. A shell may have gaps between its marks, so its centre is a mean and needn't be a level. Weight in a distant band can pull a mark far out, and the centre too.", "Densities of states are of both spins, and are converged to about 5%, except beside narrow peaks and in dips. Those at the Fermi level are averaged over about 0.1 eV, so beside a steep edge they take in its tail.", "The rest of the states lies in shells that aren't named, such as most elements' outer s, or in no orbital, as between the atoms.", "These states are calculated without spin–orbit coupling, which would split In 5p."], "caution": "The crystal's structure or ground state is in some doubt; see the notes after the results.", "structure": {"cell": {"a": 2.897, "c": 19.326}, "sites": [["In", "3a", 0, 0, 0], ["Al", "3b", 0, 0, 0.5], ["O", "6c", 0, 0, 0.117]], "relaxed_in": "r²SCAN", "starting_structure": "a calculated one from the Alexandria database"}, "values": {"filled_shells": {"In 5s": {"electrons_per_atom": 0.8, "centre_eV": -7.1, "lower_mark_eV": -10.0, "upper_mark_eV": -3.6}, "In 5p": {"electrons_per_atom": 1.6, "centre_eV": -4.53, "lower_mark_eV": -8.5, "upper_mark_eV": -1.8}, "Al 3p": {"electrons_per_atom": 0.7, "centre_eV": -6.01, "lower_mark_eV": -7.7, "upper_mark_eV": -4.2}, "O 2p": {"electrons_per_atom": 5.1, "centre_eV": -5.05, "lower_mark_eV": -7.7, "upper_mark_eV": -3.0}}, "states_at_the_fermi_level_per_eV_per_atom": 0.001, "mean_states_per_eV_per_atom_in_ranges_from_the_fermi_level": {"−1.5 to 0 eV": 0.02, "−0.3 to 0 eV": 0.0, "0 to 0.3 eV": 0.021, "0 to 1.5 eV": 0.095}, "shares_at_the_fermi_level_percent": {"In 5s": 64, "O 2p": 17, "Al 3p": 6, "In 5p": 2, "the rest": 11}, "states_at_the_fermi_level_per_eV_per_atom_of_its_element": {"In 5s": 0.003, "In 5p": 0.0, "Al 3p": 0.0, "O 2p": 0.0}}, "ground_state": {"method": "r²SCAN", "program": "our DFT code", "energy_above_hull_meV_per_atom": 66, "magnetic_order": "none"}, "notes_on_the_results": {"notes": ["Within 1.5 eV of the Fermi level the density of states, per eV and atom and averaged over about 0.1 eV, is highest (0.17) at +0.60 eV. It stays above half of that from +0.38 to +1.28 eV. Unaveraged, it is under 0.002, as in a gap or a very light band, from about −0.32 to +0.07 eV.", "The remaining notes are on the crystal's structure and ground state.", "The ground state's bands, in r²SCAN, touch or overlap only slightly, and that functional can close a real gap."]}, "run_times": {"this_property": ["Our DFT code, r²SCAN single point with density of states (4 atoms, 12×12×12 k-mesh, 26×26×26 k-mesh for the density of states): 7 s on 16 vCPUs (AMD EPYC)."]}}